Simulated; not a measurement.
{"formula": "Pd4PtCu4", "space_group": "I4/mmm", "property": "relaxed structure and formation energy", "method": {"name": "r²SCAN", "program": "dft", "known_error": "On alloys and other crystals with few anions or none in our tests, it missed measured formation enthalpies by 0.05 eV per atom and volumes by 1.5% on average. Its competing phases and elements may have used any of our builds. Put on one zero, their energies agreed within 0.13 meV per atom in nine of ten, but about one magnetic run in fifty ended in another state."}, "notes": ["A learned potential took the relaxation's first steps, and DFT finished it. No distortion of lower symmetry was looked for, except any that an order of spins or orbitals brings, so the crystal may be unstable against one.", "The values with spin–orbit coupling rest on a further run, with no atom moved. All the others leave it out.", "The hull is built from a list of measured and predicted phases of these elements, in the same method. Most of those were relaxed by a learned potential and then loosely by DFT, which in a few left the potential's cell as it was.", "In our tests the cohesive energies of 22 transition metals missed by 0.4 eV per atom on average, and a compound carries its elements' errors in proportion.", "The states at the Fermi level are averaged over about 0.1 eV.", "The formation energy is relative to fcc Pd (ferromagnetic in r²SCAN, unlike the real metal; the moments lower that metal by about 10 meV per Pd atom), fcc Pt and fcc Cu.", "Our list of phases has no other structure of this formula, so none was compared."], "structure": {"cell": {"a": 8.082, "c": 3.74}, "sites": [["Pd", "8i", 0.3276, 0, 0], ["Pt", "2a", 0, 0, 0], ["Cu", "8h", 0.3333, 0.3333, 0]], "relaxed_in": "r²SCAN", "before_relaxation": {"source": "a calculated one from the Alexandria database", "space_group": "I4/mmm", "cell": {"a": 8.181, "c": 3.783}, "sites": [["Pd", "8i", 0.3277, 0, 0], ["Pt", "2a", 0, 0, 0], ["Cu", "8h", 0.3335, 0.3335, 0]]}}, "values": {"formation_energy_eV_per_atom": -0.093, "energy_above_hull_meV_per_atom": 32, "cohesive_energy_eV_per_atom": 4.28, "band_gap_eV": 0.0, "states_at_fermi_level_per_eV_per_atom": 0.55, "unenhanced_sommerfeld_coefficient_mJ_per_K2_per_mol_of_atoms": 1.3, "density_g_per_cm3": 11.89, "volume_Å3_per_atom": 13.57, "magnetic_order": "none", "formation_energy_with_spin_orbit_eV_per_atom": -0.091, "band_gap_with_spin_orbit_eV": 0.0, "states_at_fermi_level_with_spin_orbit_per_eV_per_atom": 0.6, "dimensions_of_bonding": 3, "is_polar": false, "nearest_neighbours_Å": {"Pd–Cu": 2.65, "Pd–Pt": 2.65}, "neighbours": {"Pd": "6 Cu (4 at 2.65 and 2 at 2.69 Å), 1 Pt at 2.65 Å and 5 Pd (4 at 2.72 and 1 at 2.79 Å) [cuboctahedron]", "Pt": "4 Pd at 2.65 Å and 8 Cu at 2.67 Å [cuboctahedron]", "Cu": "6 Pd (4 at 2.65 and 2 at 2.69 Å), 2 Pt at 2.67 Å and 4 Cu (2 at 2.67 and 2 at 2.69 Å) [cuboctahedron]"}, "shortest_distances_of_other_pairs_Å": {"Pt–Pt": 3.74}, "lowest_mixture_of_other_formulas": [{"formula": "PdCu", "space_group": "Pm-3m", "share_of_atoms": 0.667, "formation_energy_eV_per_atom": -0.124, "structure_is_from": "the Materials Project"}, {"formula": "Pd2PtCu", "space_group": "Cmmm", "share_of_atoms": 0.222, "formation_energy_eV_per_atom": -0.102, "structure_is_from": "Alexandria"}, {"formula": "PtCu", "space_group": "R-3m", "share_of_atoms": 0.111, "formation_energy_eV_per_atom": -0.184, "structure_is_from": "the Materials Project"}], "energy_above_that_mixture_meV_per_atom": 32}, "notes_on_the_results": {"notes": ["No lower state came from starting with parallel or opposed spins."]}, "run_times": {"relaxation_and_ground_state": ["The learned potential PET-MAD, first guess at the structure, which DFT may not use (9 atoms): 16 s on 4 vCPUs (AMD EPYC).", "r²SCAN single point, 8 runs: from 12 s (9 atoms, 320 k-points, light settings) to 55 s (18 atoms, 160 k-points, spin-polarised, light settings) on 4 vCPUs (Intel Xeon), summing to 3.3 min.", "r²SCAN single point, 2 runs (18 atoms, spin-polarised, light settings): 23 s (160 k-points) and 29 s (180 k-points) on 16 vCPUs (Intel Xeon).", "r²SCAN relaxation (9 atoms, 320 k-points, 5 steps): 19 s on 4 vCPUs (Intel Xeon).", "r²SCAN relaxation (9 atoms, 648 k-points, 4 steps): 6 s on 16 vCPUs (AMD EPYC).", "r²SCAN single point with band energies (9 atoms, 375 k-points, bands at 159 k-points): 43 s on 4 vCPUs (Intel Xeon).", "r²SCAN single point with density of states (9 atoms, 192 k-points, 1,536-point k-mesh for the density of states): 30 s on 4 vCPUs (Intel Xeon).", "r²SCAN+SOC single point with density of states (9 atoms, 192 k-points, 1,536-point k-mesh for the density of states): 36 s on 16 vCPUs (Intel Xeon).", "Together these used 45 vCPU-minutes."]}}